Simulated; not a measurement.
{"formula": "Cd3AsIBr2", "space_group": "Pm", "property": "orbital make-up of the electronic states", "method": {"name": "r²SCAN+rVV10, with Löwdin's projections of the states", "program": "our DFT code", "known_error": "In our tests on 61 crystals, our DFT code and VASP agreed within 0.05 eV on a centre and 1 point on a share nine times in ten, but another choice of orbitals often changes a share by 10 to 60% of itself, and typically moves a centre by 0.1 eV, or by 0.3 for an early metal's d and 0.7 for a metal's p."}, "notes": ["Our DFT code projects the states on free atoms' orbitals, made orthogonal by Löwdin's method, and our own script averages over energy, so counts and shares are approximate.", "A shell's centre is the mean energy of the middle 80% of its filled states, over all its element's atoms, and its marks are the means around their 10% and 90% points. Its count includes its share of the bonds, so a formally empty shell has one too.", "In our tests against measurement (in arXiv:1505.05245 and arXiv:2007.11150), r²SCAN put the d states of Zn and Cd 1.6 to 3.2 eV too high.", "Energies are from the valence-band top, and states are counted down to −17 eV. A shell may have gaps between its marks, so its centre is a mean and needn't be a level. Weight in a distant band can pull a mark far out, and the centre too.", "The shares of the highest filled and the lowest empty state are means over any states that are degenerate with them. Those within 0.3 eV can differ, since a flatter band nearby can outweigh that state.", "These states are calculated without spin–orbit coupling, which would split Br 4p and I 5p.", "The remaining notes are on the crystal's structure and ground state.", "The gap in r²SCAN+rVV10 is typically 20 to 30% too narrow, by our tests."], "caution": "Some of these results are doubtful; see the notes after them.", "structure": {"cell": {"a": 7.165, "b": 4.534, "c": 7.121, "beta": 101}, "sites": [["Cd", "1a", 0, 0, 0], ["Cd", "1a", 0.5337, 0, 0.2027], ["Cd", "1b", 0.1478, 0.5, 0.4541], ["As", "1a", 0.2218, 0, 0.3243], ["I", "1a", 0.6185, 0, 0.8304], ["Br", "1b", 0.1384, 0.5, 0.8329], ["Br", "1b", 0.7367, 0.5, 0.3505]], "relaxed_in": "r²SCAN+rVV10", "starting_structure": "a calculated one, made by putting other elements into a structure from the Materials Project or the Crystallography Open Database and relaxing it with the learned potential PET-OMat"}, "values": {"filled_shells": {"Cd 4d": {"electrons_per_atom": 10.0, "centre_eV": -8.22, "lower_mark_eV": -8.5, "upper_mark_eV": -7.8}, "As 4s": {"electrons_per_atom": 1.8, "centre_eV": -10.04, "lower_mark_eV": -10.8, "upper_mark_eV": -6.1}, "As 4p": {"electrons_per_atom": 4.5, "centre_eV": -1.49, "lower_mark_eV": -4.8, "upper_mark_eV": -0.5}, "I 5p": {"electrons_per_atom": 5.5, "centre_eV": -2.24, "lower_mark_eV": -4.0, "upper_mark_eV": -1.2}, "Br 4p": {"electrons_per_atom": 5.7, "centre_eV": -2.97, "lower_mark_eV": -4.5, "upper_mark_eV": -1.5}}, "shares_within_0.3_eV_of_the_valence_band_top_percent": {"As 4p": 83, "Br 4p": 6, "Cd 4d": 5, "I 5p": 1, "the rest": 6}, "shares_within_0.3_eV_of_the_conduction_band_bottom_percent": {"As 4s": 13, "I 5p": 7, "As 4p": 5, "Br 4p": 4, "Cd 4d": 1, "the rest": 70}, "shares_of_the_highest_filled_state_percent": {"As 4p": 85, "Br 4p": 6, "Cd 4d": 5, "the rest": 4}, "shares_of_the_lowest_empty_state_percent": {"As 4s": 15, "I 5p": 7, "As 4p": 2, "Br 4p": 1, "Cd 4d": 1, "the rest": 74}}, "ground_state": {"method": "r²SCAN+rVV10", "program": "our DFT code", "energy_above_hull_meV_per_atom": 34, "magnetic_order": "none"}, "notes_on_the_results": {"notes": ["The rest of the states lies in shells that aren't named, such as most elements' outer s, or in no orbital, as between the atoms. At the conduction-band bottom it is so large that the named shells are a poor description. Most metals' empty p shells aren't projected on, so their neighbours' counts and shares take in part of that weight.", "The remaining notes are on the crystal's structure and ground state.", "The crystal's relaxation moved far from the starting structure."]}, "run_times": {"this_property": ["Our DFT code, r²SCAN+rVV10 single point with density of states (7 atoms, 96 k-points, 768-point k-mesh for the density of states): 60 s on 16 vCPUs (Intel Xeon)."]}}